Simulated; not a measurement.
{"series": "H (between the sites) paired with another guest in CuAl₂", "what_changes": "the other guest", "about": "These values are gathered from the members' own records, and the series may have further members that aren't given here. A pair of members is compared in the methods that have both. The methods disagree on it if two put it in opposite orders, each by more than any stated margin, and it's otherwise too close to tell if one is within that margin. Signs are counted likewise. A percentage is null where the mean size is within the margin. Agreement between methods doesn't show that they're right.", "quantities": [{"quantity": "the greatest binding energy among the forms calculated, positive where the two attract, in eV", "methods_and_checks": ["Plane-wave PAW DFT in VASP 6.6.1, at 0 K and with no zero-point energy, in one periodic supercell of the ideal crystal. The learned potential PET-MAD proposed starts, and r²SCAN relaxed them. PBEsol and RPBE are single points on those structures, scaled to each one's own volume, and might themselves prefer others. All three share r²SCAN's corrections for a denser k-mesh and for elastic images. Against five measured pairs of substitutional metals in Cu and Ag, r²SCAN's mean error is 0.03 eV (29%), and it missed our mark on their differences, so close members may be out of order. It binds six measured pairs with interstitial guests in Nb and Ta 8 to 80% too weakly, which met our mark for two interstitials, and missed it for an interstitial with a substitutional guest. Compounds haven't been checked. In three tests in Al and Cu, a larger cell moved r²SCAN's values by 0.001 to 0.08 eV (2 to 60%)."], "members": [{"member": "C (between the sites)", "note": "r²SCAN's are 2.95 Å apart.", "r²SCAN": 0.152, "PBEsol": 0.135, "RPBE": 0.076}, {"member": "Mn (in place of Cu)", "note": "r²SCAN's are 3.39 Å apart. Its own record lists doubts.", "r²SCAN": 0.029, "PBEsol": 0.327, "RPBE": 0.1}, {"member": "N (between the sites)", "note": "r²SCAN's are 2.94 Å apart.", "r²SCAN": 0.134, "PBEsol": 0.098, "RPBE": 0.061}, {"member": "O (between the sites)", "note": "r²SCAN's are 2.90 Å apart.", "r²SCAN": 0.114, "PBEsol": 0.085, "RPBE": 0.051}, {"member": "Ti (in place of Al)", "note": "r²SCAN's are 1.87 Å apart. Its own record lists doubts.", "r²SCAN": 0.172, "PBEsol": 0.239, "RPBE": 0.124}], "agreement": {"margin": 0.02, "all methods": {"on_each_member's_sign": {"agree": 5, "disagree": 0}, "on_each_pair's_order": {"agree": 3, "disagree": 4, "too_close_to_tell": 3}}, "PBEsol against r²SCAN": {"on_each_member's_sign": {"agree": 5, "disagree": 0}, "on_each_pair's_order": {"agree": 3, "disagree": 4, "too_close_to_tell": 3}, "mean_difference": 0.0566, "mean_absolute_difference_as_percent_of_the_mean_size": 74.4, "mean_absolute_difference_in_changes_between_members_as_percent_of_their_mean_size": 235.8}, "RPBE against r²SCAN": {"on_each_member's_sign": {"agree": 5, "disagree": 0}, "on_each_pair's_order": {"agree": 4, "disagree": 3, "too_close_to_tell": 3}, "mean_difference": -0.0378, "mean_absolute_difference_as_percent_of_the_mean_size": 55.1, "mean_absolute_difference_in_changes_between_members_as_percent_of_their_mean_size": 98.5}}}, {"quantity": "the binding energy of the closest form calculated (r²SCAN's lowest of any within 0.15 Å of the least distance), positive where the two attract, in eV", "methods_and_checks": ["Plane-wave PAW DFT in VASP 6.6.1, at 0 K and with no zero-point energy, in one periodic supercell of the ideal crystal. The learned potential PET-MAD proposed starts, and r²SCAN relaxed them. PBEsol and RPBE are single points on those structures, scaled to each one's own volume, and might themselves prefer others. All three share r²SCAN's corrections for a denser k-mesh and for elastic images. Against five measured pairs of substitutional metals in Cu and Ag, r²SCAN's mean error is 0.03 eV (29%), and it missed our mark on their differences, so close members may be out of order. It binds six measured pairs with interstitial guests in Nb and Ta 8 to 80% too weakly, which met our mark for two interstitials, and missed it for an interstitial with a substitutional guest. Compounds haven't been checked. In three tests in Al and Cu, a larger cell moved r²SCAN's values by 0.001 to 0.08 eV (2 to 60%)."], "members": [{"member": "C (between the sites)", "note": "r²SCAN's are 1.13 Å apart.", "r²SCAN": -0.609, "PBEsol": -0.532, "RPBE": -0.561}, {"member": "Mn (in place of Cu)", "note": "r²SCAN's are 1.60 Å apart. Its own record lists doubts.", "r²SCAN": -0.007, "PBEsol": 0.327, "RPBE": 0.1}, {"member": "N (between the sites)", "note": "r²SCAN's are 1.03 Å apart.", "r²SCAN": -1.184, "PBEsol": -1.05, "RPBE": -0.933}, {"member": "O (between the sites)", "note": "r²SCAN's are 1.04 Å apart.", "r²SCAN": -1.765, "PBEsol": -1.55, "RPBE": -1.464}, {"member": "Ti (in place of Al)", "note": "r²SCAN's are 1.87 Å apart. Its own record lists doubts.", "r²SCAN": 0.172, "PBEsol": 0.146, "RPBE": 0.111}], "agreement": {"margin": 0.02, "all methods": {"on_each_member's_sign": {"agree": 4, "disagree": 0, "too_close_to_tell": 1}, "on_each_pair's_order": {"agree": 9, "disagree": 1}}, "PBEsol against r²SCAN": {"on_each_member's_sign": {"agree": 4, "disagree": 0, "too_close_to_tell": 1}, "on_each_pair's_order": {"agree": 9, "disagree": 1}, "mean_difference": 0.147, "mean_absolute_difference_as_percent_of_the_mean_size": 21.0, "mean_absolute_difference_in_changes_between_members_as_percent_of_their_mean_size": 17.0}, "RPBE against r²SCAN": {"on_each_member's_sign": {"agree": 4, "disagree": 0, "too_close_to_tell": 1}, "on_each_pair's_order": {"agree": 9, "disagree": 0, "too_close_to_tell": 1}, "mean_difference": 0.129, "mean_absolute_difference_as_percent_of_the_mean_size": 20.6, "mean_absolute_difference_in_changes_between_members_as_percent_of_their_mean_size": 18.4}}}]}